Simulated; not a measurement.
{"formula": "Hg2TeO3", "space_group": "Pma2", "property": "electronic permittivity and Born charges", "method": {"name": "HSE06 perturbation theory, with the ions held, on the structure from r²SCAN+rVV10", "program": "dft", "known_error": "In our tests of HSE06 on 19 crystals without moments, the electronic permittivity was typically 2% from the measured one, and at worst 35% too low."}, "notes": ["The indices and the reflectance, at normal incidence, hold well below the gap and above the vibrations, and the polarisability is by Clausius and Mossotti's relation. A single permittivity is a mean over directions, and the single index and the reflectance follow from the mean electronic permittivity. The principal indices are listed lowest first, and the birefringence is their spread.", "Tensors have x along a and y in the plane of a and b, and a Born tensor is that of the atom at its site's listed position, with a row for each direction of the field. An element's sites are numbered in the structure's order.", "The values leave out spin–orbit coupling.", "The remaining notes are on the crystal's structure and ground state.", "The gap in r²SCAN+rVV10 is typically 20 to 30% too narrow, by our tests."], "caution": "Some of these results are doubtful; see the notes after them.", "values": {"electronic_permittivity": 4.65, "refractive_index": 2.16, "principal_refractive_indices": [2.149, 2.152, 2.166], "birefringence": 0.017, "reflectance_below_the_gap": 0.134, "electronic_polarisability_Å3_per_formula_unit": 15.3, "electronic_permittivity_tensor": [[4.63, 0, 0], [0, 4.62, 0], [0, 0, 4.69]], "born_charges_e": [{"site": "Hg", "mean": 1.55, "tensor": [[1.86, 0.72, -0.07], [0.09, 1.96, 0.16], [-0.18, 0.24, 0.82]]}, {"site": "Te", "mean": 3.38, "tensor": [[3.48, 0, 0], [0, 1.85, -0.27], [0, -0.29, 4.8]]}, {"site": "O1", "mean": -1.94, "tensor": [[-2.13, 0, 0], [0, -1.75, 0.16], [0, 0.64, -1.94]]}, {"site": "O2", "mean": -2.27, "tensor": [[-2.54, -0.61, -0.66], [0.23, -2.01, 0.02], [-0.42, -0.27, -2.26]]}]}, "structure": {"cell": {"a": 11.258, "b": 5.841, "c": 3.546}, "sites": [["Hg", "4d", 0.0605, 0.1849, 0], ["Te", "2c", 0.25, 0.5612, 0.4166], ["O", "2c", 0.25, 0.2491, 0.5208], ["O", "4d", 0.1244, 0.5339, 0.053]], "relaxed_in": "r²SCAN+rVV10", "starting_structure": "a calculated one from the Materials Project"}, "ground_state": {"method": "r²SCAN+rVV10", "program": "dft", "energy_above_hull_meV_per_atom": 46, "magnetic_order": "none"}, "notes_on_the_results": {"notes": ["Those differ slightly, which adds to the error of any difference between the runs, and can by itself fail a check.", "The field's k-mesh was a little too coarse. So HSE06's response is corrected by two thirds of the change that r²SCAN shows from that mesh to a converged one, since HSE06's electronic permittivity changed by about that share in our tests. Uncorrected, the mean electronic permittivity is 4.60.", "The structure's stability wasn't tested in HSE06. In r²SCAN+rVV10 a vibration at Γ is imaginary, at 25i cm⁻¹.", "The remaining notes are on the crystal's structure and ground state.", "The crystal lies 46 meV per atom above another structure of this formula, one built by analogy with a form of Hg₂SeO₃, in space group Ibam."]}, "run_times": {"this_property": ["HSE06 single point (12 atoms, 24 k-points): 17 s on 16 vCPUs (AMD EPYC).", "HSE06 DFPT permittivity and Born charges with their ground state (12 atoms, 24 k-points): 11 min on 16 vCPUs (AMD EPYC).", "r²SCAN DFPT permittivity and Born charges with their ground state (12 atoms, 24 k-points): 2.8 min on 4 vCPUs (AMD EPYC).", "r²SCAN DFPT permittivity and Born charges with their ground state (12 atoms, 64 k-points, further k-points of its own for the field's response): 26 s on 16 vCPUs (AMD EPYC).", "Together these used 3.4 vCPU-hours."]}}